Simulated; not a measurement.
{"material": "amorphous SiO₂/largely crystalline HfO₂ with an oxide layer of 75% Tc and 25% Na", "family": "dipole layers between amorphous silica and largely crystalline hafnia", "design": {"dopant": "Na", "codopant": "Tc", "share": 75}, "added_cations_1e14_per_cm2": {"Na": 1.81, "Tc": 5.44}, "method": "Learned potentials made this structure. NEP89 quenched the two films, and PET-MAD relaxed them, and then, with every mass set to 25 u, melted the middle of the stack at 5000 K, held it at 3200 K for 4.5 ps, cooled it to 1400 K in 9 ps and then to 100 K, and relaxed it. r²SCAN at 500 eV (PAW, Γ point, dipole correction) then relaxed it for up to 12 steps, towards 0.12 eV/Å. Atoms tagged 0 stayed where the potentials put them, and those tagged 2 moved as one body. The undoped stacks' and crystalline oxides' values were calculated beforehand in the DFT code, with the same PAW files. A threshold shift is the vacuum step of a blank, which is the same stack with a layer of HfO₂, less this stack's. In trials with Tc alone, no chain of bonds joined the silica to the hafnia in 8 of 11 cells. The shift of such a cell is that of two separate faces with the oxide between them, and not of a bonded gate stack.", "check_against_measurements": "This method missed its check: for six elements, differences between mean shifts were 0.32 V off, where 0.25 was allowed and predicting no change gives 0.44. That supports a large change's direction, and not its size. The other quantities are unchecked. No measured shift was compared for Na. No measured shift was compared for Tc.", "limits": "There is no silicon channel, gate metal or fixed charge, and the layer was put at the interface by hand. The potentials have no explicit long-range electrostatics. PET-MAD's energies favour large dipoles more than r²SCAN's do, so it probably exaggerates differences between layers. The slab's free faces can set its gap. The melt's height is fixed by an assumed volume for each oxide, which the added thickness mostly repeats.", "note": "This is one small glass. Its step scatters from glass to glass by 0.6 to 1.2 V, depending on the layer, so only the mean of many is a prediction. A state's shares are as the DFT code divides it among the atoms, and another division would give other shares.", "zero_of_the_shifts": "The blank only adds HfO₂ to HfO₂, which should shift nothing, yet its vacuum step lies 0.26 ± 0.05 V from that of the stack with no layer, for an unknown cause. So the zero of these shifts is unsure by about that much, and those from the blank were mostly more negative than the measured ones.", "r2SCAN": {"vacuum_step_hafnia_less_silica_eV": 0.811, "slab_gap_eV": 1.296, "highest_filled_state_shares": {"O": 0.95, "Si": 0.0, "Hf": 0.05, "Tc": 0.0, "Na": 0.0}, "lowest_empty_state_shares": {"O": 0.5, "Si": 0.01, "Hf": 0.0, "Tc": 0.49, "Na": 0.0}, "threshold_shift_V": -2.312, "largest_force_left_eV_per_angstrom": 0.383, "dopants": {"Na": {"effective_coordination_number": 4.19, "oxygen_bond_angstrom": 2.381, "share_of_its_oxygens_on_Si": 0.12, "share_of_its_oxygens_on_Hf": 0.38}, "Tc": {"effective_coordination_number": 3.87, "oxygen_bond_angstrom": 1.709, "share_of_its_oxygens_on_Si": 0.08, "share_of_its_oxygens_on_Hf": 0.29}}, "Si_O_Si_bridges": 47, "oxygens_on_one_Si": 2, "O_O_bonds": 0}, "structure_from_the_learned_potentials": {"cell_angstrom": [10.5, 10.5, 31.0], "elements": "O Si O O O O Si O O O Si O O O Si O O Si O Si O Si O O O Si O Si Si O Si Si O O O O Si O O O O O Si O O O O O Si Si Si Si O O O O O O O O Si O O Si Si Si O O Si O Si O O Hf O Hf Hf Hf Hf O Hf O Hf Hf O O Hf O Hf O Hf O Hf O O Hf O O O Hf O Hf O O O O O O O O O O Hf O O O O O O O O O O O Hf Hf Hf O Hf O O Hf O O O O Hf O Hf O Hf O O O O O Tc Na O O Tc O O Na O O Tc O Tc Tc O O Tc O O O O O O O O O O O", "tags": "010100001001101001000101011101000010001111011110110101011011111010010011112211221221121212112222111112212221122121222111122212211112121112222121111111111111111111111111111111", "positions_angstrom": [[2.121, 7.28, 5.078], [6.505, 8.624, 9.778], [10.264, 1.556, 7.813], [6.542, 4.818, 13.404], [2.691, 8.242, 7.567], [8.355, 8.876, 6.632], [4.831, 10.38, 5.961], [0.05, 10.174, 5.852], [8.722, 9.663, 15.71], [6.27, 8.581, 8.2], [0.687, 0.964, 6.589], [2.249, 9.233, 11.368], [1.51, 2.606, 9.697], [10.127, 7.461, 5.449], [1.44, 7.839, 11.224], [0.096, 8.623, 7.865], [5.405, 4.219, 6.228], [5.181, 6.018, 9.978], [1.073, 3.748, 7.417], [0.381, 2.865, 8.572], [3.674, 9.359, 5.383], [9.088, 2.913, 10.796], [3.021, 3.514, 5.554], [5.332, 7.617, 10.303], [0.8, 4.905, 5.094], [5.103, 4.262, 13.877], [0.468, 4.557, 15.477], [5.26, 1.495, 12.537], [0.868, 6.426, 5.661], [5.621, 2.067, 11.006], [1.425, 3.586, 5.842], [3.498, 0.993, 8.184], [4.831, 1.484, 5.487], [4.603, 10.494, 7.554], [7.953, 8.116, 10.351], [6.742, 6.724, 6.47], [9.913, 8.779, 6.402], [4.023, 2.496, 7.786], [3.355, 0.56, 9.747], [2.054, 4.02, 11.885], [7.347, 8.726, 18.039], [8.224, 3.845, 11.761], [6.857, 8.356, 6.714], [3.784, 5.493, 10.577], [2.066, 6.687, 12.176], [9.628, 3.536, 9.4], [6.401, 5.333, 10.78], [1.055, 6.288, 7.28], [2.956, 5.356, 11.955], [7.347, 5.156, 12.046], [1.317, 7.613, 8.17], [8.779, 7.853, 11.72], [0.813, 2.128, 5.439], [10.363, 8.005, 11.518], [2.126, 0.716, 7.332], [4.216, 0.269, 12.336], [2.019, 1.322, 11.894], [6.137, 9.443, 5.718], [8.279, 1.548, 10.469], [1.525, 7.285, 9.713], [2.977, 0.173, 11.28], [10.356, 2.637, 11.765], [3.954, 5.169, 13.21], [5.452, 5.758, 6.841], [6.875, 0.985, 11.002], [3.242, 7.932, 6.049], [4.287, 6.706, 6.234], [6.408, 10.154, 10.247], [4.372, 2.923, 6.243], [5.309, 5.519, 8.447], [1.408, 2.671, 11.314], [8.349, 6.397, 12.285], [7.812, 1.953, 21.977], [8.015, 5.574, 20.511], [2.564, 3.326, 23.901], [4.315, 4.74, 24.387], [4.18, 5.655, 20.519], [9.604, 3.024, 21.795], [4.314, 9.987, 24.401], [6.069, 5.852, 24.107], [6.024, 8.458, 21.812], [9.563, 3.322, 23.905], [0.814, 4.737, 24.387], [2.559, 8.289, 21.756], [0.804, 4.475, 22.22], [2.564, 0.6, 24.105], [9.542, 8.314, 21.73], [4.313, 8.613, 25.872], [0.824, 0.454, 20.623], [7.811, 3.364, 25.86], [4.32, 0.549, 20.579], [5.622, 7.11, 16.646], [9.565, 2.071, 25.489], [2.564, 8.574, 23.917], [4.311, 3.368, 25.858], [0.816, 9.985, 24.401], [8.429, 8.942, 12.891], [9.613, 4.349, 20.251], [4.334, 1.978, 22.07], [0.844, 5.725, 20.525], [6.094, 4.712, 20.406], [7.816, 4.738, 24.39], [0.814, 6.172, 25.918], [0.812, 1.908, 22.106], [4.315, 0.929, 25.917], [6.062, 3.327, 23.903], [6.062, 8.575, 23.917], [2.55, 1.645, 20.318], [9.63, 1.661, 20.225], [0.815, 0.927, 25.919], [0.817, 3.366, 25.858], [7.779, 0.93, 18.305], [2.565, 7.318, 25.496], [4.276, 4.486, 22.228], [7.82, 6.171, 25.921], [9.564, 0.594, 24.11], [6.067, 0.6, 24.107], [9.531, 9.697, 20.316], [9.087, 4.062, 17.346], [7.805, 9.718, 22.256], [0.799, 9.686, 22.252], [9.566, 5.85, 24.103], [9.563, 8.571, 23.916], [4.315, 6.173, 25.916], [6.058, 3.129, 21.757], [7.813, 9.985, 24.402], [6.065, 2.075, 25.488], [9.441, 6.668, 16.413], [2.554, 3.043, 21.802], [5.702, 2.595, 17.335], [2.546, 9.658, 20.317], [2.566, 2.076, 25.486], [4.301, 9.747, 22.249], [2.563, 5.852, 24.102], [7.542, 5.979, 18.423], [0.813, 7.188, 22.009], [7.805, 0.531, 20.512], [7.815, 0.926, 25.922], [9.566, 7.318, 25.496], [0.815, 8.613, 25.872], [6.066, 7.321, 25.498], [9.623, 6.868, 20.228], [7.81, 8.612, 25.874], [7.898, 4.463, 22.246], [4.402, 7.187, 21.896], [5.448, 7.32, 19.544], [10.225, 5.242, 16.872], [9.522, 3.005, 14.211], [2.765, 3.384, 16.914], [6.77, 0.823, 12.661], [9.508, 9.661, 14.232], [4.357, 5.152, 18.334], [2.476, 8.572, 17.612], [9.866, 2.002, 18.018], [2.535, 6.886, 20.216], [7.624, 7.203, 21.671], [3.766, 4.717, 16.775], [4.024, 0.303, 18.403], [6.841, 1.427, 16.881], [2.523, 10.248, 17.68], [6.012, 0.141, 16.176], [6.015, 1.768, 20.232], [6.462, 7.311, 18.095], [4.877, 2.681, 13.548], [0.793, 5.51, 18.24], [2.552, 4.394, 20.301], [2.527, 0.287, 16.087], [1.031, 0.412, 18.394], [2.827, 5.966, 16.205], [6.079, 9.784, 20.333], [5.048, 4.437, 15.485], [9.953, 0.757, 13.868], [7.919, 2.104, 15.714], [0.409, 8.752, 14.377]]}, "structure_after_r2SCAN": {"cell_angstrom": [10.5, 10.5, 31.0], "elements": "O Si O O O O Si O O O Si O O O Si O O Si O Si O Si O O O Si O Si Si O Si Si O O O O Si O O O O O Si O O O O O Si Si Si Si O O O O O O O O Si O O Si Si Si O O Si O Si O O Hf O Hf Hf Hf Hf O Hf O Hf Hf O O Hf O Hf O Hf O Hf O O Hf O O O Hf O Hf O O O O O O O O O O Hf O O O O O O O O O O O Hf Hf Hf O Hf O O Hf O O O O Hf O Hf O Hf O O O O O Tc Na O O Tc O O Na O O Tc O Tc Tc O O Tc O O O O O O O O O O O", "tags": "010100001001101001000101011101000010001111011110110101011011111010010011112211221221121212112222111112212221122121222111122212211112121112222121111111111111111111111111111111", "positions_angstrom": [[2.121, 7.28, 5.078], [6.508, 8.558, 9.776], [10.264, 1.556, 7.813], [6.507, 4.608, 13.464], [2.691, 8.242, 7.567], [8.355, 8.876, 6.632], [4.831, 10.38, 5.961], [0.05, 10.174, 5.852], [7.723, 9.682, 15.475], [6.27, 8.581, 8.2], [0.687, 0.964, 6.589], [2.062, 9.283, 11.345], [1.514, 2.614, 9.686], [10.127, 7.461, 5.449], [1.338, 7.841, 11.242], [0.096, 8.623, 7.865], [5.405, 4.219, 6.228], [5.11, 5.985, 9.984], [1.073, 3.748, 7.417], [0.381, 2.865, 8.572], [3.674, 9.359, 5.383], [9.061, 2.906, 10.776], [3.021, 3.514, 5.554], [5.313, 7.58, 10.291], [0.8, 4.905, 5.094], [4.973, 4.184, 13.844], [-0.235, 4.919, 15.269], [5.15, 1.441, 12.469], [0.868, 6.426, 5.661], [5.535, 1.969, 10.926], [1.425, 3.586, 5.842], [3.498, 0.993, 8.184], [4.831, 1.484, 5.487], [4.603, 10.494, 7.554], [7.951, 7.962, 10.252], [6.742, 6.724, 6.47], [9.913, 8.779, 6.402], [4.023, 2.496, 7.786], [3.308, 0.52, 9.723], [1.943, 4.08, 11.859], [6.45, 8.657, 17.92], [8.222, 3.886, 11.71], [6.857, 8.356, 6.714], [3.647, 5.523, 10.463], [2.054, 6.73, 12.166], [9.618, 3.536, 9.379], [6.223, 5.238, 10.874], [1.055, 6.288, 7.28], [2.895, 5.38, 11.894], [7.241, 5.096, 12.095], [1.317, 7.613, 8.17], [8.668, 7.797, 11.7], [0.813, 2.128, 5.439], [10.265, 7.899, 11.599], [2.126, 0.716, 7.332], [4.177, 0.156, 12.277], [2.075, 1.387, 11.893], [6.137, 9.443, 5.718], [8.208, 1.567, 10.442], [1.441, 7.308, 9.72], [2.907, 0.157, 11.262], [10.323, 2.534, 11.698], [3.992, 5.184, 13.05], [5.452, 5.758, 6.841], [6.836, 0.956, 10.991], [3.242, 7.932, 6.049], [4.287, 6.706, 6.234], [6.464, 10.072, 10.287], [4.372, 2.923, 6.243], [5.309, 5.519, 8.447], [1.376, 2.688, 11.31], [8.145, 6.408, 12.346], [6.849, 1.925, 21.896], [7.067, 5.534, 20.392], [1.607, 3.293, 23.794], [3.357, 4.708, 24.28], [3.222, 5.608, 20.369], [8.646, 2.997, 21.692], [3.356, 9.955, 24.293], [5.111, 5.82, 24.0], [5.073, 8.444, 21.731], [8.606, 3.29, 23.798], [-0.144, 4.705, 24.28], [1.614, 8.256, 21.637], [-0.157, 4.442, 22.105], [1.606, 0.568, 23.997], [8.588, 8.278, 21.621], [3.356, 8.581, 25.765], [-0.135, 0.418, 20.528], [6.853, 3.332, 25.752], [3.36, 0.519, 20.485], [4.863, 7.006, 16.378], [8.608, 2.039, 25.382], [1.606, 8.542, 23.81], [3.353, 3.336, 25.751], [-0.142, 9.953, 24.293], [8.187, 9.021, 12.665], [8.663, 4.299, 20.108], [3.379, 1.951, 21.964], [-0.108, 5.702, 20.438], [5.138, 4.681, 20.267], [6.859, 4.705, 24.283], [-0.144, 6.14, 25.811], [-0.149, 1.877, 21.994], [3.357, 0.896, 25.81], [5.104, 3.295, 23.796], [5.104, 8.543, 23.81], [1.594, 1.613, 20.219], [8.65, 1.614, 20.143], [-0.143, 0.895, 25.812], [-0.14, 3.334, 25.75], [6.812, 0.908, 18.182], [1.607, 7.286, 25.389], [3.317, 4.466, 22.098], [6.862, 6.139, 25.813], [8.606, 0.562, 24.002], [5.109, 0.568, 23.999], [8.574, 9.653, 20.208], [8.324, 4.027, 16.902], [6.853, 9.694, 22.148], [-0.154, 9.646, 22.133], [8.608, 5.818, 23.995], [8.605, 8.539, 23.808], [3.357, 6.141, 25.809], [5.097, 3.105, 21.65], [6.855, 9.953, 24.295], [5.107, 2.043, 25.38], [8.504, 6.768, 16.312], [1.596, 3.016, 21.692], [4.691, 2.578, 17.311], [1.583, 9.621, 20.19], [1.608, 2.044, 25.379], [3.334, 9.712, 22.137], [1.606, 5.82, 23.995], [6.638, 5.893, 18.297], [-0.137, 7.155, 21.906], [6.842, 0.491, 20.455], [6.857, 0.894, 25.815], [8.608, 7.286, 25.389], [-0.143, 8.581, 25.765], [5.109, 7.288, 25.391], [8.675, 6.827, 20.13], [6.852, 8.58, 25.766], [6.946, 4.44, 22.12], [3.491, 7.16, 21.697], [4.418, 7.223, 19.198], [9.381, 5.369, 16.667], [8.584, 3.105, 14.58], [2.154, 3.169, 16.419], [6.69, 0.853, 12.652], [8.834, 9.774, 14.239], [3.388, 4.964, 18.121], [1.522, 8.537, 17.492], [8.905, 2.119, 18.037], [1.576, 6.849, 20.108], [6.645, 7.184, 21.502], [3.192, 4.47, 16.503], [3.065, 0.272, 18.306], [5.8, 1.38, 16.827], [1.566, 10.211, 17.589], [4.961, 0.084, 16.157], [5.07, 1.727, 20.142], [5.579, 7.231, 17.891], [4.665, 2.639, 13.404], [-0.13, 5.55, 18.081], [1.594, 4.357, 20.171], [1.574, 0.268, 16.002], [0.07, 0.386, 18.287], [2.39, 5.701, 15.719], [5.118, 9.727, 20.213], [4.716, 4.318, 15.416], [9.299, 0.893, 14.039], [6.816, 2.041, 15.603], [-0.322, 8.88, 14.66]]}, "run_times": ["melt and quench of 2 cells with the learned potential PET-MAD, 64 runs (174 atoms): 2,402 to 5,936 s each on 4 vCPUs (AMD EPYC, Intel Xeon).", "r²SCAN relaxation, 128 runs (174 atoms): 200 to 1,229 s each on 16 vCPUs (AMD EPYC, Intel Xeon).", "HSE06 single point, 3 runs (174 atoms): 1,116 to 1,695 s each on 16 vCPUs (Intel Xeon)."]}